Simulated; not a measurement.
{"formula": "TiSi2O6", "space_group": "C2/c", "property": "point defect", "of": {"defect": "interstitial H"}, "method": {"name": "r²SCAN supercell at one k-point, searched from several starting structures in PBEsol, corrected for its size, and set against HSE06's band edges", "program": "VASP 6.6.1, with our DFT code for the band edges and the permittivity, and pydefect 0.10.1 for the correction"}, "notes": ["Charges from +1 to −1 were calculated, in a supercell of 72 atoms whose images lie 9.6 Å apart. There, at one mean-value k-point, away from Γ, VASP relaxed eleven defect structures with PBEsol, and then, with r²SCAN, the best at each charge that the defect held. A relaxation stops, often at its first step in the second functional, once it is predicted to gain under 4 meV more in the first or 8 meV in the second, and that gain is counted. One that runs out of steps may have up to 50 meV left. The size correction (after Kumagai and Oba) uses a static permittivity of 7.9 to 10.0 by axis.", "Only its likeliest places were calculated, so a lower one may have been missed. Only the nearest neighbours are listed, so longer bonds may be left out. In such a compound of Ti, HSE06's gap may be too wide as well as too narrow, and the levels' depths err with it. The edges' error also passes into the formation energies of charged states, and of those with a shallow or localised carrier.", "The remaining notes are on the crystal's structure and ground state.", "In a wide-gap oxide of Ti, V, Nb, Ta, Mo or W, the gap in r²SCAN is typically 0 to 15% below the measured edge of absorption, by our tests."], "caution": "Some of these results are doubtful; see the notes after them.", "values": {"host_band_gap_eV": 5.21, "stable_charges": [1, 0], "further_charges_may_be_stable": true, "transition_levels": [{"charges": "+1/0", "above_valence_band_eV": null, "below_conduction_band_eV": null}], "formation_energy_with_fermi_level_at_valence_band_top_eV": {"+1": -2.41, "0": null, "-1": 7.01}, "formation_energy_with_fermi_level_in_mid_gap_eV": 0.2, "growth_for_these_energies": {"favours_the_defect": "most", "chemical_potentials_from_elements_at_0_K_eV": {"H": -0.71}, "in_equilibrium_with": ["H₂ gas at 1000 K and 1 bar"]}, "unpaired_electrons": {"+1": 0, "0": 1}}, "structure": {"cell": {"a": 9.615, "b": 8.729, "c": 5.312, "beta": 109.93}, "sites": [["Ti", "4e", 0, 0.1083, 0.25], ["Si", "8f", 0.2017, 0.4164, 0.2499], ["O", "8f", 0.1166, 0.0697, 0.6332], ["O", "8f", 0.1397, 0.2422, 0.2226], ["O", "8f", 0.1419, 0.4931, 0.9574]], "relaxed_in": "r²SCAN", "starting_structure": "a calculated one from the Materials Project"}, "ground_state": {"method": "r²SCAN", "program": "our DFT code", "energy_above_hull_meV_per_atom": 24, "magnetic_order": "none"}, "notes_on_the_results": {"notes": ["Aligned by the mean electrostatic potential, HSE06's valence-band top lies 0.80 eV below r²SCAN's, and its conduction-band bottom 0.57 eV above r²SCAN's, whose gap is 3.85 eV with the supercell's settings. Unless it is said below, a deep level stays put while those edges move, so its depth changes by that edge's shift.", "It isn't clear whether one of its orbitals shifts with a band edge from r²SCAN to HSE06, which leaves its donor level (between 0.60 and 1.17 eV below the conduction-band bottom) and its acceptor level (between 4.81 and 5.21 eV above the valence-band top) unsettled.", "At a charge of +1, it has 1 O at 0.99 Å. At a charge of 0, with one unpaired electron and 69% of the atoms' spin on one Ti, it has 1 O at 0.97 Å.", "At a charge of −1 it or the atoms near it can rearrange, but the best such structure that was found misses being stable by 0.16 eV where it comes nearest: it has 1 Ti at 1.69 Å, 1 Si at 1.93 Å and 1 O at 2.06 Å.", "At a charge of 0 the defect can capture a hole from the valence-band top, which frees 4.05 eV. Its luminescence isn't settled, since its level (+1/0) turns on whether one of its orbitals moves with a band edge, which is in doubt, so these numbers are only for information. The atoms then move, by 1.4 amu^½ Å in mass-weighted distance, and give 0.85 eV to phonons, so the emission peaks at 3.20 eV. Of that relaxation, 0.31 eV is the correction for the cell's size, mostly for the ions' polarisation beyond it. The motion and its forces are only those within the cell. By the forces that set off that motion, the phonons' mean energy is 92 meV, and so the Huang–Rhys factor is 9.2. That makes the band 0.66 eV wide at half its height in the cold, and 0.68 eV at 300 K. The two states' parabolas cross 3.0 eV up, which is the classical barrier to capture without light. Any error in HSE06's gap passes into these energies.", "These numbers aren't settled, and are only for information. With the Fermi level at the valence-band top, the formation energy came out at 1.64 eV at a charge of 0. Counted from the valence-band top, the runs put the level (+1/0) at 4.05 eV.", "H₂ is taken as no richer than at 1000 K and 1 bar, and all else is at 0 K. Steam and hydrogen's other gaseous compounds are counted only as solids at 0 K, so in a crystal that hydrogen reduces easily the true formation energy is higher. With the Fermi level less than 2.41 eV above the valence-band top its energy is below zero, so it would form until it had pushed the Fermi level back."], "on_the_method": {"known_error": "This sort of defect wasn't checked systematically, but donors' levels deeper than 0.1 eV were 0.4 eV from measured ones on average, and anion vacancies' 0.6 eV; formation energies were 0.5 eV off for Schottky and Frenkel pairs, nearly all in halides, and a like calculation of neutral oxygen vacancies was 0.8 eV off."}}, "run_times": {"this_property": ["Our DFT code, r²SCAN single point (18 atoms, 48 k-points): 3 s on 16 vCPUs (AMD EPYC).", "Our DFT code, HSE06 single point with band energies (18 atoms, 30 k-points, bands at 3 k-points): 72 s on 16 vCPUs (Intel Xeon).", "Our DFT code, r²SCAN single point with band energies (18 atoms, 96 k-points, bands at 4 k-points): 2 s on one H100 GPU.", "Our DFT code, r²SCAN DFPT Γ-point phonons, permittivity and Born charges with their ground state (18 atoms, 48 k-points, further k-points of its own for the field's response): 4 s on one H100 GPU.", "pydefect, finite-size charge corrections, 13 runs: 2 to 3 s each on 4 vCPUs (AMD EPYC), summing to 37 s.", "Its runs, timed or not, include those on the perfect crystal, and any on an element, but not those behind its hull of competing phases."]}}